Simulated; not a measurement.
{"formula": "Mo2(PO4)3", "space_group": "P-1", "property": "band gap", "method": {"name": "HSE06, without phonons or spin–orbit coupling", "program": "dft", "known_error": "In our one test on a magnet of a 4d or 5d metal HSE06's gap was about 2 eV wider than the measured one, and in 44 magnetic insulators of 3d metals it missed by 0.7 eV on average."}, "notes": ["HSE06's band edges were sought on its k-mesh, at points where the ground state's bands lie at or near their edges, and where its own levels pointed to a narrower gap. So a place that symmetry doesn't fix is usually taken from those bands, and is only rough.", "An atomic sphere holds only a third to three quarters of a 4d or 5d ion's spin.", "Coordinates of k are in the reciprocal axes of the conventional cell.", "The remaining notes are on the crystal's structure and ground state.", "The gap in r²SCAN+U may be too narrow, but a U on Mo or W can also open a gap in a crystal that is really a metal.", "r²SCAN+U can choose the wrong magnetic order, or give one to a crystal that really has none."], "caution": "Some of these results are doubtful; see the notes after them.", "values": {"band_gap_eV": 1.68, "gap_type": "direct", "valence_top_at": "near k = (0.25, 0.66, 0.45)", "conduction_bottom_at": "near k = (0.25, 0.66, 0.45)", "least_direct_gap_eV": 1.68, "sizes_of_the_largest_moments_within_atomic_spheres_μB": {"Mo": 1.1}}, "structure": {"cell": {"a": 8.53, "b": 8.566, "c": 8.85, "alpha": 61.55, "beta": 61.86, "gamma": 60.67}, "sites": [["Mo", "2i", 0.1365, 0.1418, 0.0763], ["Mo", "2i", 0.361, 0.3588, 0.431], ["P", "2i", 0.0347, 0.7493, 0.2507], ["P", "2i", 0.2453, 0.539, 0.7455], ["P", "2i", 0.471, 0.0254, 0.2499], ["O", "2i", 0, 0.8094, 0.0685], ["O", "2i", 0.0812, 0.9071, 0.2379], ["O", "2i", 0.0971, 0.7311, 0.7657], ["O", "2i", 0.151, 0.2547, 0.5983], ["O", "2i", 0.1936, 0.5623, 0.2667], ["O", "2i", 0.1893, 0.3806, 0.9137], ["O", "2i", 0.248, 0.5297, 0.5759], ["O", "2i", 0.2848, 0.0965, 0.2054], ["O", "2i", 0.3669, 0.9913, 0.9249], ["O", "2i", 0.4368, 0.5284, 0.7296], ["O", "2i", 0.462, 0.1769, 0.3], ["O", "2i", 0.476, 0.84, 0.401]], "relaxed_in": "r²SCAN+U (U = 2.7 eV on Mo)", "starting_structure": "a calculated one from the Materials Project"}, "ground_state": {"method": "r²SCAN+U", "program": "dft", "energy_above_hull_meV_per_atom": 14, "band_gap_eV": 1.46, "magnetic_order": "antiferromagnetic"}, "notes_on_the_results": {"notes": ["The valence bands are as high at the zone-boundary point k = (0.5, 0, 0.5), to within 0.01 eV.", "The conduction bands are as low at a point near k = (0.43, 0.23, 0.08), to within 0.01 eV.", "HSE06 can hold up moments and open a false gap in a compound of a 4d or 5d metal that is really a metal, as many ruthenates and molybdates are.", "The remaining notes are on the crystal's structure and ground state.", "Another structure of this formula, one from the Materials Project in space group P2_1/c, lies 14 meV per atom below the crystal."]}, "run_times": {"this_property": ["HSE06 single point with band energies, 2 runs (34 atoms, 3×3×3 k-mesh, bands at 13 k-points, spin-polarised): 2.9 to 4.4 min each on 32 vCPUs (Intel Xeon).", "PBEsol+U single point, 2 runs (34 atoms, 8 k-points, spin-polarised): 27 to 30 s each on 4 vCPUs (Intel Xeon).", "PBEsol+U search for the lowest filling of the orbitals (34 atoms, 8 k-points, spin-polarised, light settings): 3.2 min on 4 vCPUs (Intel Xeon).", "Together these used 4.2 vCPU-hours."]}}